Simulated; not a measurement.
{"formula": "ThPo2Cl2", "space_group": "C2/m", "property": "relaxed structure and formation energy", "method": {"name": "r²SCAN+rVV10", "program": "our DFT code", "known_error": "On compounds with a large volume per atom in our tests, it missed measured formation enthalpies by 0.06 eV per atom and volumes by 1.7% on average."}, "notes": ["The values with spin–orbit coupling rest on a further run, with no atom moved. All the others leave it out. In our tests on ThN and ThTe, the coupling raised the formation energy by 0.01 eV per atom in our DFT code, but by 0.06 and 0.03 in VASP.", "The hull is built from a list of measured and predicted phases of these elements, in the same method. Most of those were relaxed by a learned potential and then loosely by DFT, which in a few left the potential's cell as it was.", "In our tests the cohesive energies of Th to Cm missed by up to 1 eV per atom.", "Without spin–orbit coupling, which lowers free atoms of Tl, Pb, Bi and Po, the cohesive energy is too high.", "The density takes Po's mass number as 209.", "The states at the Fermi level are averaged over about 0.1 eV.", "A label such as Po1 counts that element's sites, in the structure's order.", "Our list of phases has no other structure of this formula, so none was compared.", "Nearly all the compounds of Po from which the hull is built are copies of like elements' compounds, so a missing competing phase is likelier than usual."], "values": {"formation_energy_eV_per_atom": -1.588, "energy_above_hull_meV_per_atom": 51, "cohesive_energy_eV_per_atom": 4.36, "band_gap_eV": 0.0, "states_at_fermi_level_per_eV_per_atom": 0.21, "unenhanced_sommerfeld_coefficient_mJ_per_K2_per_mol_of_atoms": 0.49, "density_g_per_cm3": 7.1, "volume_Å3_per_atom": 33.71, "magnetic_order": "none", "formation_energy_with_spin_orbit_eV_per_atom": -1.552, "band_gap_with_spin_orbit_eV": 0.0, "states_at_fermi_level_with_spin_orbit_per_eV_per_atom": 0.27, "dimensions_of_bonding": 3, "is_polar": false, "nearest_neighbours_Å": {"Th–Cl": 2.77, "Po–Po": 3.04}, "neighbours": {"Th": "4 Cl (2 at 2.77 and 2 at 2.87 Å) and 4 Po (2 at 3.31 and 2 at 3.33 Å)", "Po1": "2 Po at 3.04 and 3.21 Å and 2 Th at 3.33 Å", "Po2": "2 Po at 3.04 and 3.16 Å and 2 Th at 3.31 Å", "Cl": "2 Th at 2.77 and 2.87 Å (106° apart)"}, "lowest_mixture_of_other_formulas": [{"formula": "ThCl4", "space_group": "I4_1/a", "share_of_atoms": 0.5, "formation_energy_eV_per_atom": -2.589, "structure_is_from": "the Materials Project"}, {"formula": "ThPo3", "space_group": "P2_1/m", "share_of_atoms": 0.4, "formation_energy_eV_per_atom": -0.856, "structure_is_by_analogy": true}, {"formula": "Po", "space_group": "P3_221", "share_of_atoms": 0.1, "formation_energy_eV_per_atom": -0.024, "lies_below_the_elements_reference": true, "structure_is_by_analogy": true}], "energy_above_that_mixture_meV_per_atom": 51}, "structure": {"cell": {"a": 7.214, "b": 14.005, "c": 7.746, "beta": 120.51}, "sites": [["Th", "4g", 0, 0.1539, 0], ["Po", "4i", 0.2416, 0, 0.378], ["Po", "4i", 0.2474, 0, 0.86], ["Cl", "8j", 0.0658, 0.2798, 0.7609]], "relaxed_in": "r²SCAN+rVV10", "before_relaxation": {"source": "a guess, made by putting other elements into another crystal's structure, with its cell estimated from like compounds, by learned potentials and a fit to DFT's volumes", "space_group": "C2/m", "cell": {"a": 7.028, "b": 14.595, "c": 7.69, "beta": 116.91}, "sites": [["Th", "4g", 0, 0.1536, 0], ["Po", "4i", 0.2367, 0, 0.3715], ["Po", "4i", 0.2504, 0, 0.8674], ["Cl", "8j", 0.0805, 0.28, 0.7713]]}}, "notes_on_the_results": {"notes": ["DFT reaches this structure both by itself and after a learned potential has taken the relaxation's first steps. No distortion of lower symmetry was looked for, except any that an order of spins or orbitals brings, so the crystal may be unstable against one.", "Through its 4 Cl, Th shares edges with 2 Th. That count leaves out Po.", "The formation energy is relative to fcc Th, simple cubic Po and Cl₂ molecules.", "The relaxed crystal is itself among the listed phases, one built by analogy with a form of ThTe₂I₂.", "Polonium and thorium have no stable isotopes, so this crystal is radioactive.", "No moments survive from a start with parallel spins.", "Its electrons could fill whole bands, but these overlap the next by at least 1.13 eV."]}, "run_times": {"relaxation_and_ground_state": ["The learned potential PET-MAD, first guess at the structure, which DFT may not use (10 atoms): 9 s on 4 vCPUs (Intel Xeon).", "Our DFT code, r²SCAN+rVV10 single point, 3 runs (10 atoms): from 41 s (108 k-points, light settings) to 2.0 min (36 k-points, spin-polarised) on 4 vCPUs (Intel Xeon), summing to 4.4 min.", "Our DFT code, r²SCAN+rVV10 single point, 2 runs (10 atoms): 20 s (108 k-points, spin-polarised, light settings) and 23 s (7×7×7 k-mesh) on 16 vCPUs (Intel Xeon).", "Our DFT code, r²SCAN+rVV10 relaxation, 3 runs (10 atoms): from 87 s (48 k-points, 9 steps) to 7.7 min (120 k-points, 26 steps) on 16 vCPUs (Intel Xeon), summing to 12 min.", "Our DFT code, r²SCAN+rVV10 single point with band energies (10 atoms, 135 k-points, bands at 241 k-points): 42 s on 16 vCPUs (Intel Xeon).", "Our DFT code, r²SCAN+rVV10 single point with density of states (10 atoms, 4×4×4 k-mesh, 8×8×8 k-mesh for the density of states): 41 s on 16 vCPUs (Intel Xeon).", "Our DFT code, r²SCAN+rVV10+SOC single point with density of states (10 atoms, 4×4×4 k-mesh, 8×8×8 k-mesh for the density of states): 5.5 min on 16 vCPUs (Intel Xeon).", "Together these used 5.4 vCPU-hours."]}}